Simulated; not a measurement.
{"title": "Selective deposition: a molecule's loss from a full layer of CF₃COOH [trifluoroacetic acid] on bare Ru(0001), by heat", "notation": "A star marks what is bound to the surface. Where an atom or a bond is called the face's, it may be the layer's.", "scope": "Only a few sorts of loss were searched, and “the by-product” is whatever leaves the layer. The molecule's going back as it came isn't among them. What a scission leaves on the metal wasn't followed further. No other isomer of what leaves was searched.", "series": [{"series": "Selective deposition: a molecule's loss from a layer of CF₃COOH [trifluoroacetic acid] on each surface, by heat", "what_changes": "the surface"}, {"series": "Selective deposition: a molecule's loss from a layer of each inhibitor on bare Ru(0001), by heat", "what_changes": "the inhibitor"}], "method": {"slab": "The slab was cut from the bulk crystal, with 4 atomic layers. The lowest 2 are held at the bulk's places. Its pattern was then repeated in a wider cell. It carries a layer of C₂O₂F₃ from CF₃COOH, held by O–Ru bonds (CF₃COOH → C₂O₂F₃* + ½ H₂), with 10 in the cell, or 6.3 per nm². Learned potentials proposed that packing, and it's full by our own criterion. For each sort of loss up to three molecules were tried, from the half that the potential finds better held (or the nearest pairs, for a disulfide), and the easiest is given. A weaker one may go sooner, and the last ones later. For this record DFT relaxed all but the 50 held atoms of the slab's 170 (Ru₁₀₀C₂₀O₂₀F₃₀), in a periodic cell of 13.49 by 13.49 Å at 120° (1.57 nm²) that is 27.5 Å high.", "dft": "Plane-wave PAW DFT, with a cutoff of 570 eV (around which the plane waves fade out), a 2×2 mesh of k-points shifted from Γ by 0.5 and 0.5 of a step, Gaussian smearing of 0.2 eV and a dipole correction. Each gas is one molecule in a box, at the same cutoff. Structures were converged on r²SCAN+rVV10's own forces, to 0.03 eV/Å unless a doubt says otherwise, by our optimiser, in which a learned potential only chooses the next point. Each energy is then a single point with a search for lower electronic states, magnetic ones included. The values in optB88-vdW, rev-vdW-DF2 and RPBE are such single points on r²SCAN+rVV10's structures, and not those methods' own minima or saddles. RPBE has no dispersion term, so can put a state that dispersion binds, as it does a large adsorbed molecule, far too high.", "search_for_reactions": "The sorts of reaction were chosen by rule, from the molecule's groups and the face's sites. Each was searched with the potential PET-MAD (PET-MAD-S 1.6, learned from r²SCAN without spin), with D3(BJ) added, from many conformers at a few sites of each kind, by climbing from half-made bonds and by driving them. DFT followed the likeliest paths of the likeliest sorts, going by their tops and by how firmly their products are held. A product is its own path's, and a lower one may lie at another site. A saddle has a negative curvature in DFT, and was followed down on both sides. No barrier was searched for between the layer and a path's own start. A lower path, or another reaction altogether, may exist.", "warnings": "The optimiser's points go through the program's interface for dynamics, which can warn of a trajectory's energy whenever the search jumps to an unrelated structure. A real change of electronic state at a given structure shows against its single point, and is then listed as a doubt.", "states": "All of these are r²SCAN+rVV10's, unless a key names another method. An atom's number is its place in the cell, and a bonded neighbour is any atom within about 1.3 times the sum of the covalent radii, which at a saddle can be a mere contact. Energies count from the surface before the step, with any arriving gas far away. An imaginary wavenumber is from DFT's curvature along a direction that the optimiser's model gave, so its size is a lower limit. Where a molecule has no bound empty level, its LUMO is a state of its box. The dipole is the whole cell's, and is positive where its positive end is on top. Positions are those of the molecule and the atoms that hold it, with the vacuum along +z."}, "known_errors": ["This method's transition states missed our check against measurements: r²SCAN+rVV10 put 18 of 19, mostly of small molecules on silicon and metals, lower against the gas than experiments do, and was off by 0.38 eV on average (76% of their mean size, or 3.7 decades in a rate at 250 °C), and rev-vdW-DF2 by 0.30 eV (59%). A second check judged r²SCAN+rVV10's mean errors by pass marks that we fixed beforehand. Its measurements are mostly of small molecules, and its desorptions mostly of weakly bound ones, near 200 K. The 55 free-energy barriers to desorption from metals were 22% off, mostly too high, which passes, but is no better than guessing one value for all (rev-vdW-DF2 was 30% off, mostly too low, and misses). Without Au and Ag r²SCAN+rVV10's error is 32%, which would miss. The 31 on bare oxides and graphite were 18% off, which passes (rev-vdW-DF2 was 29% off, and misses). The 20 prefactors of desorption were 1.5 decades off, mostly too high, which only just passes, but is no better than guessing one value for all. The 16 free-energy barriers to a first reaction on metals were 26% off, mostly too low, which misses (rev-vdW-DF2 was 26% off, mostly too low, and misses). The 14 free-energy barriers to a layer's decomposition on metals were 51% off, mostly too high, which misses, and is no better than guessing one value for all (rev-vdW-DF2 was 50% off, and misses). The worst was four times too high, in a perfect layer that left its fragments no free site, and 3 more layers gave no value. The 10 chances that a precursor reacts at a collision were 4.2 decades off, too high in 8, which misses, and is no better than guessing one value for all (rev-vdW-DF2 was 4.0 decades off, too high in 8, and misses). About half of those references are our estimates from the dose that saturates a face, whereas the calculation is for its best site. The 12 chances that H₂ or CH₄ reacts at a collision with a metal were 1.6 decades off, too high in 12, which passes (rev-vdW-DF2 was 1.0 decades off, too high in 10, and passes). The 43 full layers' densities were 27% off, which misses. On metals the outcome was right for 42 of 43 molecules that react on heating, and 18 of 27 that leave whole, which misses. Another 5 of its slowest cases hadn't ended. No rate was checked for a precursor of Mo, Ru or Hf, on a native oxide, or for any precursor on a layer.", "Outside the rates, energies are electronic ones, extrapolated to no smearing, with no zero-point, thermal or entropy terms and no spin–orbit coupling. They hold for this slab and coverage, and the slab's size wasn't varied for this case.", "The layer is one small, perfect patch, and its neighbours' rearranging adds noise to every energy. A molecule beside a gap, a step or an earlier loss may go much sooner. One that has made further bonds to the face or to its neighbours, which this layer leaves out, may go much later.", "These are calculated steps on ideal slabs, and no forecast of whether or where a film grows, even where the methods agree. A rule that we built on such steps called 22 of 50 published cases of selective deposition rightly (44%), where always saying “no selectivity” gets 25."], "doubts": ["An acid's layer on a metal may also decompose by C–F scission, which wasn't searched, and so may go far sooner than this.", "Some of these results are doubtful; see the notes after them."], "reactions": [{"sort": "C–C scission", "equation": "C₂F₃O₂* → CF₃* + CO₂", "reacting_bonds": {"where_the_path's_search_began": "with the C brought to a Ru atom bonded to one O and nine Ru, for the third molecule that was tried", "bonds_to_break": ["C130–C132"], "pairs_that_the_search_drew_together": ["C132–Ru89"], "bonds_free_to_break_or_stay": ["O129–Ru85", "O131–Ru89"]}, "outcome": "One saddle was found on the path.", "doubts": ["Some of these results are doubtful; see the notes after them."], "values": [{"quantity": "energy of the highest saddle, from the surface before it", "eV": {"r²SCAN+rVV10": 2.06, "optB88-vdW": 2.12, "rev-vdW-DF2": 2.02, "RPBE": 2.54}, "agreement": "The slab's 3 methods with dispersion agree on the sign, and span 0.10 eV, or 5% of r²SCAN+rVV10's value. RPBE, without dispersion, has the same sign as r²SCAN+rVV10."}, {"quantity": "energy of the path's last minimum, from the surface before it. It lies near or above the products apart, and no barrier between the two is known", "eV": {"r²SCAN+rVV10": 1.5, "optB88-vdW": 1.64, "rev-vdW-DF2": 1.53, "RPBE": 2.21}, "agreement": "The slab's 3 methods with dispersion agree on the sign, and span 0.14 eV, or 9% of r²SCAN+rVV10's value. RPBE, without dispersion, has the same sign as r²SCAN+rVV10."}, {"quantity": "reaction energy with the by-product in the gas, from the surface before it", "eV": {"r²SCAN+rVV10": 0.23, "optB88-vdW": -0.04, "rev-vdW-DF2": -0.11, "RPBE": -1.37}, "agreement": "The slab's 3 methods with dispersion disagree on the sign, and span 0.34 eV, or 148% of r²SCAN+rVV10's value. RPBE, without dispersion, has the opposite sign to r²SCAN+rVV10."}], "states": [{"state": "the path's start", "is": "a minimum", "energy_eV": 0.2, "lengths_Å": {"C130–C132": 1.54, "C132–Ru89": 3.86, "O129–Ru85": 2.09, "O131–Ru89": 3.05}, "other_bonds_since_the_reactants": "Ru81–O164, Ru90–O131 and Ru92–O150 formed, and Ru88–O150 and Ru90–O164 parted"}, {"state": "the saddle", "is": "a saddle", "energy_eV": 2.06, "lengths_Å": {"C130–C132": 1.99, "C132–Ru89": 2.54, "O129–Ru85": 2.03, "O131–Ru89": 2.92}, "imaginary_wavenumber_per_cm": 265, "bonded_neighbours_Å": {"Ru85": "O129 2.03, C130 2.30, 9 Ru at 2.53 to 2.76", "Ru89": "C130 2.19, 9 Ru at 2.65 to 2.78", "O129": "C130 1.28, Ru85 2.03", "C130": "O129 1.28, O131 1.29, Ru89 2.19, Ru85 2.30, Ru90 2.41", "O131": "C130 1.29, Ru90 2.07", "C132": "F134 1.31, F135 1.32, F133 1.39"}, "bader_charges_e": {"Ru85": 0.28, "Ru89": 0.14, "O129": -1.07, "C130": 1.38, "O131": -1.09, "C132": 1.8}, "work_function_eV": 6.2, "dipole_e_Å": -0.98, "other_bonds_since_the_reactants": "Ru81–O164, Ru90–C130, Ru90–O131 and Ru92–O150 formed, and Ru88–O150 and Ru90–O164 parted"}, {"state": "the path's end", "is": "a minimum", "energy_eV": 1.5, "lengths_Å": {"C130–C132": 2.36, "C132–Ru89": 2.12, "O129–Ru85": 2.06, "O131–Ru89": 2.9}, "bonded_neighbours_Å": {"Ru85": "O129 2.06, C130 2.24, 9 Ru at 2.52 to 2.78", "Ru89": "C132 2.12, C130 2.14, 9 Ru at 2.67 to 2.85", "O129": "C130 1.27, Ru85 2.06", "C130": "O129 1.27, O131 1.27, Ru89 2.14, Ru85 2.24, Ru90 2.28", "O131": "C130 1.27, Ru90 2.10", "C132": "F134 1.32, F135 1.32, F133 1.48, Ru89 2.12"}, "bader_charges_e": {"Ru85": 0.28, "Ru89": 0.24, "O129": -1.07, "C130": 1.38, "O131": -1.09, "C132": 1.57}, "work_function_eV": 6.26, "dipole_e_Å": -1.03, "other_bonds_since_the_reactants": "Ru81–O164, Ru85–C130, Ru88–F133, Ru89–C130, Ru90–C130, Ru90–O131 and Ru92–O150 formed, and Ru88–O150 and Ru90–O164 parted"}, {"state": "the surface after the step", "is": "a minimum", "lengths_Å": {"C132–Ru89": 2.12}, "bonded_neighbours_Å": {"Ru85": "F135 2.26, 9 Ru at 2.54 to 2.72", "Ru89": "C132 2.12, 9 Ru at 2.58 to 2.73", "C132": "F133 1.31, F135 1.43, F134 1.45, Ru89 2.12"}, "bader_charges_e": {"Ru85": 0.16, "Ru89": 0.14, "C132": 1.45}, "work_function_eV": 6.11, "dipole_e_Å": -0.9, "other_bonds_since_the_reactants": "Ru81–O164, Ru85–F135, Ru90–F134 and Ru92–O150 formed, and Ru88–O150 and Ru90–O164 parted"}, {"state": "the leaving gas", "is": "a molecule of CO₂", "bonded_neighbours_Å": {"O129": "C130 1.16", "C130": "O129 1.16, O131 1.16", "O131": "C130 1.16"}, "bader_charges_e": {"O129": -1.17, "C130": 2.34, "O131": -1.17}, "homo_lumo_gap_eV": {"r²SCAN+rVV10": 9.0}}], "positions_Å": {"the saddle": "Ru85 0.01 3.08 12.25; Ru89 1.35 5.42 12.42; Ru90 -1.33 5.49 12.26; O129 0.07 3.32 14.26; C130 0.07 4.57 13.99; O131 -0.89 5.37 14.28; C132 1.64 5.34 14.95; F133 3.01 5.40 14.79; F134 1.19 6.52 15.29; F135 1.44 4.54 15.98", "the surface after the step": "Ru85 0.01 3.10 12.26; Ru89 1.32 5.42 12.32; C132 0.59 4.97 14.26; F133 1.22 5.33 15.35; F134 -0.74 5.50 14.43; F135 0.30 3.59 14.45"}, "notes_on_the_results": {"doubts": ["By the path's start, Ru92–O150 formed too. The energies include that."]}}, {"sort": "C–O scission", "equation": "C₂F₃O₂* → C₂F₃O* + O*", "reacting_bonds": {"where_the_path's_search_began": "with the C brought to a Ru atom bonded to one O and nine Ru, for the first molecule that was tried", "bonds_to_break": ["C158–O159"], "pairs_that_the_search_drew_together": ["C158–Ru78"]}, "outcome": "One saddle was found on the path.", "values": [{"quantity": "energy of the highest saddle, from the surface before it", "eV": {"r²SCAN+rVV10": 1.37, "optB88-vdW": 1.33, "rev-vdW-DF2": 1.27, "RPBE": 1.57}, "agreement": "The slab's 3 methods with dispersion agree on the sign, and span 0.10 eV, or 7% of r²SCAN+rVV10's value. RPBE, without dispersion, has the same sign as r²SCAN+rVV10."}, {"quantity": "reaction energy with all the products on the surface, from the surface before it", "eV": {"r²SCAN+rVV10": 0.89, "optB88-vdW": 0.9, "rev-vdW-DF2": 0.87, "RPBE": 1.17}, "agreement": "The slab's 3 methods with dispersion agree on the sign, and span 0.03 eV, or 3% of r²SCAN+rVV10's value. RPBE, without dispersion, has the same sign as r²SCAN+rVV10."}], "states": [{"state": "the saddle", "is": "a saddle", "energy_eV": 1.37, "lengths_Å": {"C158–O159": 1.7, "C158–Ru78": 2.67}, "imaginary_wavenumber_per_cm": 418, "bonded_neighbours_Å": {"Ru78": "O157 2.08, 9 Ru at 2.56 to 2.72", "C158": "O157 1.26, O159 1.70, C160 1.54, Ru82 2.07", "O159": "C158 1.70, Ru83 2.00, Ru82 2.06, Ru87 2.20"}, "bader_charges_e": {"Ru78": 0.25, "C158": 0.94, "O159": -0.86}, "work_function_eV": 6.14, "dipole_e_Å": -0.92, "other_bonds_since_the_reactants": "Ru82–C158, Ru83–O159 and Ru87–O159 formed"}, {"state": "the path's end", "is": "a minimum", "energy_eV": 0.89, "lengths_Å": {"C158–O159": 2.37, "C158–Ru78": 2.64}, "bonded_neighbours_Å": {"Ru78": "O157 2.13, 9 Ru at 2.55 to 2.75", "C158": "O157 1.23, C160 1.54, Ru82 2.04", "O159": "Ru83 1.91, Ru87 1.96, Ru82 2.01"}, "bader_charges_e": {"Ru78": 0.22, "C158": 0.84, "O159": -0.86}, "work_function_eV": 6.1, "dipole_e_Å": -0.89, "other_bonds_since_the_reactants": "Ru82–C158, Ru83–O159 and Ru87–O159 formed"}]}], "rates": {"about": "Rates are by transition-state theory, from each named method's energies on r²SCAN+rVV10's structures, with a value for each temperature. The spread is the range of the methods' logarithms. rev-vdW-DF2 and optB88-vdW are close kin, so their agreement shows little. Gases are ideal, with their translation, rigid rotation, symmetry number and spin. Calculated vibrations are r²SCAN+rVV10's harmonic ones, of the whole molecule and of the surface's light atoms that it engages. A small imaginary one counts as real, and any under 50 cm⁻¹ is raised to that. Estimated vibrations come from a rule of ours, which turns a gas's rigid motions into soft vibrations and is fitted to calculated ones, so their prefactors are only typical ones. On 919 calculated states, most of them outside that fit, it misses the free energy's thermal part by 12% on average (about 13-fold in a rate at 280 °C), and by far more with bulky ligands, so it's shifted to match a like calculated state where there is one. Every site is taken to cover 0.2 nm², to match the calculated one, to ignore its neighbours and to trap each molecule that strikes it while it's empty. Desorption follows from that by detailed balance. “At once” marks a constant over kT/h, about 10¹³ s⁻¹, where this theory fails and no spread is given. A reaction's rate is how fast an unreacted site is converted for good, if that were its only reaction. A product can fall back until its by-product leaves, or until a further step uses it up, which is assumed to take a second. Only the time that a site spends unreacted is counted, so a rate can exceed that step's. A layer's group that leaves as a molecule counts as lost only once it's in the gas. Tunnelling, other conformers and a weakly bound molecule's free gliding are left out, so the spread isn't the whole error. These are single steps on an ideal face, and not rates of growth.", "celsius": [150, 250, 350, 450], "reactions": [{"equation": "C₂F₃O₂* → CF₃* + CO₂", "vibrations": "estimated", "over_its_transition_state": {"log10_prefactor_per_second_at_250_C": 13.1, "arrhenius_activation_energy_eV_at_250_C": {"r²SCAN+rVV10": 2.01, "rev-vdW-DF2": 1.97, "optB88-vdW": 2.07}, "log10_rate_constant_per_second": {"r²SCAN+rVV10": [-10.8, -6.3, -3.1, -0.9], "rev-vdW-DF2": [-10.3, -5.8, -2.8, -0.6], "optB88-vdW": [-11.5, -6.8, -3.6, -1.3], "spread": [1.2, 1.0, 0.8, 0.7]}}, "log10_reverse_rate_constant_per_second": {"r²SCAN+rVV10": [6.2, 7.6, 8.5, 9.2], "rev-vdW-DF2": [7.1, 8.3, 9.1, 9.7], "optB88-vdW": [7.2, 8.4, 9.2, 9.8], "spread": [1.0, 0.8, 0.7, 0.6]}, "log10_rate_per_site_per_second_if_it_were_the_only_reaction": {"r²SCAN+rVV10": [-10.8, -6.3, -3.1, -0.9], "rev-vdW-DF2": [-10.3, -5.8, -2.8, -0.6], "optB88-vdW": [-11.5, -6.8, -3.6, -1.3], "spread": [1.2, 1.0, 0.8, 0.7]}}, {"equation": "C₂F₃O₂* → C₂F₃O* + O*", "note": "By r²SCAN+rVV10 at 150 °C its product mostly falls back, so its rate rests on the assumed further step, and would be higher if that is quicker, as when its parts move apart on the metal or one of them desorbs.", "vibrations": "calculated and estimated", "over_its_transition_state": {"log10_prefactor_per_second_at_250_C": 13.1, "arrhenius_activation_energy_eV_at_250_C": {"r²SCAN+rVV10": 1.32, "rev-vdW-DF2": 1.22, "optB88-vdW": 1.28}, "log10_rate_constant_per_second": {"r²SCAN+rVV10": [-2.6, 0.4, 2.5, 4.0], "rev-vdW-DF2": [-1.4, 1.4, 3.3, 4.6], "optB88-vdW": [-2.1, 0.8, 2.8, 4.2], "spread": [1.2, 1.0, 0.8, 0.6]}}, "log10_reverse_rate_constant_per_second": {"r²SCAN+rVV10": [7.3, 8.5, 9.3, 9.9], "rev-vdW-DF2": [8.2, 9.2, 9.9, 10.4], "optB88-vdW": [7.9, 9.0, 9.7, 10.2], "spread": [0.9, 0.7, 0.6, 0.5]}, "log10_rate_of_first_reaching_its_product_per_site_per_second": {"r²SCAN+rVV10": [-2.6, 0.4, 2.5, 4.0], "rev-vdW-DF2": [-1.4, 1.4, 3.3, 4.6], "optB88-vdW": [-2.1, 0.8, 2.8, 4.2], "spread": [1.2, 1.0, 0.8, 0.6]}, "log10_rate_per_site_per_second_if_it_were_the_only_reaction": {"r²SCAN+rVV10": [-9.9, -8.0, -6.8, -5.9], "rev-vdW-DF2": [-9.6, -7.8, -6.6, -5.8], "optB88-vdW": [-10.0, -8.1, -6.9, -6.0], "spread": [0.4, 0.3, 0.3, 0.2]}}]}, "notes_on_the_results": {"doubts": ["The layer is crowded, in that its weakest molecule gains 0.7 eV less than a lone one in r²SCAN+rVV10. Any one molecule's loss can relieve that, so a fast loss may only thin the layer.", "In C₂F₃O₂* → C₂F₃O* + O* nothing was followed to the gas. Its products lie where the path ended, which may be far above their lowest places. So the molecule may decompose nearly as fast as it crosses that top."]}, "run_times": ["r²SCAN+rVV10 relaxation, with the learned potential PET-MAD choosing the steps, 2 runs (167 to 170 atoms): 526 to 948 s each on 16 vCPUs (AMD EPYC, Intel Xeon).", "r²SCAN+rVV10 single point, with a search for lower electronic states, 8 runs (167 to 170 atoms): 2,188 to 7,028 s each on 16 vCPUs (AMD EPYC, Intel Xeon).", "search for the step's paths with the learned potential PET-MAD and D3(BJ), 2 runs (170 atoms): 4,141 to 5,946 s each on 32 vCPUs (AMD EPYC).", "r²SCAN+rVV10 search for saddles and their ends in the DFT code, with the learned potential PET-MAD choosing the steps, 2 runs (170 atoms): 1,870 to 6,722 s each on 16 vCPUs (AMD EPYC, Intel Xeon).", "rev-vdW-DF2 single point, with a search for lower electronic states (170 atoms): 2,041 s on 16 vCPUs (Intel Xeon).", "optB88-vdW single point, with a search for lower electronic states (170 atoms): 1,218 s on 16 vCPUs (AMD EPYC).", "RPBE single point, with a search for lower electronic states (170 atoms): 1,213 s on 16 vCPUs (AMD EPYC).", "rev-vdW-DF2 single points on 2 structures in the DFT code, with a search for lower electronic states (170 atoms): 2,081 s on 16 vCPUs (AMD EPYC).", "optB88-vdW single points on 2 structures in the DFT code, with a search for lower electronic states (170 atoms): 2,024 s on 16 vCPUs (AMD EPYC).", "RPBE single points on 2 structures in the DFT code, with a search for lower electronic states (170 atoms): 4,362 s on 16 vCPUs (Intel Xeon).", "r²SCAN+rVV10 relaxation of a molecule in the DFT code, with the learned potential PET-MAD choosing the steps (3 atoms): 19 s on 8 vCPUs (AMD EPYC).", "r²SCAN+rVV10 single point of a molecule in the DFT code, with a search for lower electronic states (3 atoms): 17 s on 8 vCPUs (AMD EPYC).", "rev-vdW-DF2 single point of a molecule in the DFT code, with a search for lower electronic states (3 atoms): 15 s on 8 vCPUs (AMD EPYC).", "optB88-vdW single point of a molecule in the DFT code, with a search for lower electronic states (3 atoms): 14 s on 8 vCPUs (AMD EPYC).", "RPBE single point of a molecule in the DFT code, with a search for lower electronic states (3 atoms): 8 s on 8 vCPUs (AMD EPYC).", "rev-vdW-DF2 single points on 3 structures in the DFT code, with a search for lower electronic states (170 atoms): 3,750 s on 16 vCPUs (AMD EPYC).", "optB88-vdW single points on 3 structures in the DFT code, with a search for lower electronic states (170 atoms): 4,529 s on 16 vCPUs (AMD EPYC).", "RPBE single points on 3 structures in the DFT code, with a search for lower electronic states (170 atoms): 4,555 s on 16 vCPUs (AMD EPYC).", "r²SCAN+rVV10 force constants by finite differences in the DFT code, 2 runs (170 atoms): 1,377 to 2,140 s each on 16 vCPUs (AMD EPYC, Intel Xeon)."]}